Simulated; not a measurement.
{"formula": "Cd3ZnO4", "space_group": "Pmn2_1", "property": "elastic stiffness", "method": {"name": "r²SCAN, from the stresses under strains of about 1% with the atoms relaxed, at 0 K", "program": "dft", "known_error": "In our tests of r²SCAN on semiconductors and insulators without moments, the bulk modulus was typically 6% from the measured one (167 crystals), and the shear modulus 4%, mostly too high (57)."}, "notes": ["The constants are the independent ones, in Voigt's notation, with x along a and y in the plane of a and b.", "The first three moduli are a polycrystal's, as Hill's means of Reuss's and Voigt's bounds, and they give the sound speeds and the Debye temperature. The hydrostatic bulk modulus is a single crystal's, in the limit of zero pressure. The minimum conductivity is Cahill's estimate of what vibrations alone would carry in the same solid fully disordered, at high temperature, and isn't the crystal's.", "An elastically stable crystal can still have unstable vibrations.", "The remaining notes are on the crystal's structure and ground state.", "The gap of an oxide of Zn, Cd, In or tetravalent Sn in r²SCAN is often half the real one."], "values": {"bulk_modulus_GPa": 116, "shear_modulus_GPa": 20.8, "young_modulus_GPa": 58.9, "poisson_ratio": 0.42, "elastically_stable": true, "elastic_constants_GPa": {"C11": 151, "C12": 111, "C13": 99.2, "C22": 152, "C23": 99.9, "C33": 131, "C44": 21.8, "C55": 22.1, "C66": 19.2}, "density_g_per_cm3": 6.45, "hydrostatic_bulk_modulus_GPa": 115, "bulk_modulus_bounds_GPa": [115, 117], "shear_modulus_bounds_GPa": [20.7, 20.9], "universal_anisotropy_index": 0.05, "bulk_over_shear_modulus": 5.59, "young_moduli_along_x_y_z_GPa": [59.1, 59.3, 55.6], "linear_compressibilities_along_x_y_z_per_TPa": [2.23, 2.08, 4.36], "longitudinal_sound_speed_km_per_s": 4.73, "transverse_sound_speed_km_per_s": 1.8, "mean_sound_speed_km_per_s": 2.04, "debye_temperature_K": 246, "minimum_lattice_thermal_conductivity_W_per_m_K": 0.76}, "structure": {"cell": {"a": 7.052, "b": 6.117, "c": 5.57}, "sites": [["Cd", "2a", 0, 0.1581, 0], ["Cd", "4b", 0.2477, 0.3307, 0.498], ["Zn", "2a", 0, 0.8292, 0.4963], ["O", "2a", 0, 0.1361, 0.6028], ["O", "2a", 0, 0.8259, 0.1433], ["O", "4b", 0.233, 0.6771, 0.6003]], "relaxed_in": "r²SCAN", "starting_structure": "a calculated one from the Alexandria database"}, "ground_state": {"method": "r²SCAN", "program": "dft", "energy_above_hull_meV_per_atom": 62, "magnetic_order": "none"}, "run_times": {"this_property": ["r²SCAN relaxation in a fixed cell for the elastic constants, 6 runs (16 atoms, 1,320 k-points): from 5.3 min to 7.7 min (both of those: 5 steps) on 16 vCPUs (AMD EPYC), summing to 41 min."]}}